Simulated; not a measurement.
{"formula": "HfCo5B2", "space_group": "Immm", "property": "magnetic ground state among collinear orders", "method": {"name": "r²SCAN", "program": "dft", "known_error": "On metals of V to Ni other than oxides and halides in our tests, it told rightly whether a magnet has a net moment or is an antiferromagnet in 82 of 96, made strong magnets' net moments 14% too large on average, and gave moments to 13 of 22 that have no magnetic order. Its competing phases and elements may have used any of our builds. Put on one zero, their energies agreed within 0.13 meV per atom in nine of ten, but about one magnetic run in fifty ended in another state."}, "notes": ["The moments are spins alone, and a site's is that within a sphere whose radius is about 0.4 of its atom's shortest bond.", "A label such as Co1 counts that element's sites, in the structure's order.", "The values with spin–orbit coupling rest on a further run, with no atom moved and the spins started along c. All the others leave it out.", "Moments that are too large can reverse the polarisation's sign, as they do in iron.", "r²SCAN puts the magnetic metals Cr, Fe and Co too low in energy beside many of their compounds, so one that has been made can seem unstable, most of all where that element is among its competing phases.", "In our tests r²SCAN made most magnetic metals' net moments too large, a few by over half. A weak moment can be several times too large, and even a large one may not be real."], "caution": "Some of these results are doubtful; see the notes after them.", "values": {"magnetic_order": "ferromagnetic", "kind_of_order_is_decided_in_this_method": true, "net_moment_μB_per_formula_unit": 5.93, "magnetisation_T": 0.83, "site_moments_μB": {"Hf": -0.1, "Co1": 1.4, "Co2": 1.27, "B": -0.08}, "spin_polarisation_at_fermi_level_percent": -42, "with_spin_orbit": {"sizes_of_spin_moments_μB": {"Co": {"from": 1.29, "to": 1.42}}, "net_spin_moment_μB_per_formula_unit": 6.07}, "without_it_on_the_same_k_points": {"sizes_of_spin_moments_μB": {"Co": {"from": 1.29, "to": 1.42}}, "net_spin_moment_μB_per_formula_unit": 6.07}, "list_of_orders": [{"order": "parallel spins", "energy_meV_per_magnetic_atom": 0}, {"order": "spins opposed in half of the Co1–Co2 pairs at 2.37 Å, none of the Co2–Co2 pairs at 2.37 Å and all at 2.45 Å", "energy_meV_per_magnetic_atom": 36}, {"order": "spins opposed in half of the Co1–Co2 pairs at 2.37 Å, none of the Co2–Co2 pairs at 2.37 Å and none at 2.45 Å", "energy_meV_per_magnetic_atom": 52}, {"order": "spins opposed in all of the Co1–Co2 pairs at 2.37 Å, all of the Co2–Co2 pairs at 2.37 Å and none at 2.45 Å (0.6 to 1.1 μB on Co)", "energy_meV_per_magnetic_atom": 142}]}, "structure": {"cell": {"a": 3.156, "b": 6.39, "c": 8.307}, "sites": [["Hf", "2a", 0, 0, 0], ["Co", "2d", 0.5, 0, 0.5], ["Co", "8l", 0, 0.1918, 0.3466], ["B", "4j", 0.5, 0, 0.2481]], "relaxed_in": "r²SCAN", "starting_structure": "a calculated one from the Alexandria database"}, "ground_state": {"method": "r²SCAN", "program": "dft", "energy_above_hull_meV_per_atom": 158}, "notes_on_the_results": {"notes": ["By their coarse meshes of k-points, the list's energies can be several meV off.", "The polarisation is averaged over about 0.1 eV, and is negative since it favours the minority spin.", "This is the lowest state found from 14 collinear starts. The list's distances and energies, per Co, are from rougher runs with fewer k-points, on the structure relaxed from parallel spins. With the two compared states relaxed and with the full k-points, the best other state lies 28 meV per Co higher. The list leaves out further states, from +55 up."]}}